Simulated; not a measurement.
{"conductor": "NiSi (MnP type)", "space_group": "Pnma (62)", "shape": "a free-standing (010) film", "atoms_in_the_bare_cut's_repeat": "Ni36Si36", "nominal_thickness_nm_at_r²SCAN's_lattice": 3.0, "series": ["The (010) films of NiSi (MnP type)", "Conductors' bare films of about 3 nm in thickness"], "about": "The ballistic conductance counts the channels that are open along the current, with the atoms at rest. It's the most that this perfect periodic structure could pass, with ideal contacts, and isn't a resistivity: a real line conducts far less once it's longer than a mean free path, and roughness can scatter its surface's states most.", "method": "Plane-wave PAW DFT in VASP, in r²SCAN, PBEsol and RPBE, at 450 eV, with the datasets Si and Ni, about 15 Å of vacuum and no dipole correction. The structure is r²SCAN's, and in PBEsol and RPBE it's scaled evenly to that method's own bulk volume, without being relaxed again. The self-consistent run, which gives the work function, has a Gaussian smearing of 0.06 eV, and k-points that span 60 Å or more. In its fixed potential we took the bands and their slopes at 81 k-points in r²SCAN. Our own script then continued each level linearly across its cell of that mesh, found the chemical potential at 300 K, and averaged the number of open channels over the electrons' energies. The bulk's values are calculated likewise, along the same direction. The nominal thickness is that of a layer that holds the conductor's atoms at the bulk's mean volume for an atom. The excess energy is at 0 K, over as much of the bulk crystal as its atoms make. 1 fΩ m² is 10⁻¹⁵ Ω m², and one quantum is 77.5 µS.", "structure_found_by": "It's a flat cut through the crystal. It keeps r²SCAN's bulk lattice along its plane, in the shortest repeat. PBEsol relaxed all its atoms, both as cut and from a shaken start with no symmetry. The shaken one ended no lower, to within 17 meV, so r²SCAN then relaxed the other. Longer repeats and other packings weren't searched, so it needn't be the lowest form, and a real film might reconstruct or break up. r²SCAN's relaxation has 0.1 eV of smearing, and k-points that span 40 Å or more. With those it also tried a start with parallel moments and one with mixed signs. No moment of 0.1 μB stayed that lowers the cell by 3 meV, so the final runs start with no spin.", "tests": "Our sums gave free electrons' exact conductance within 1% in one, two and three dimensions, but they can miscount at a node or a small gap, usually upwards, unless the mesh there is very fine. Several metals' bulk conductances are within about 1% of those that a second code, our DFT code, gave by another method, and CoSi's and CuAl2's within 3%. A finer mesh moved most tested bulks' by at most about 1%. In seven films, of Cu, Ru, Mo, NiAl, MoP, CoSi and NbAs, a cutoff of 600 eV, 5 Å more vacuum, denser k-points or a finer mesh for the bands moved r²SCAN's conductance by at most 1.1%, its excess energy by 0.4% and its work function by 0.03 eV (0.7%). ", "lab_check": "The conductance hasn't been checked against measurements. The work functions missed our check, on 24 clean faces of ten elements, in films of 1.5 nm or more, against Derry, Kern and Worth's recommended values (as arXiv:1902.07811 quotes them). On average r²SCAN's were 0.28 eV (5.9%) off, PBEsol's 0.20 eV (4.2%) and RPBE's 0.41 eV (8.7%), mostly too low, where our mark was 5%. Their changes between faces were 38 to 43% off, against a mark of 35%, though about 89% had the right sign.", "results": {"r²SCAN": {"ballistic_conductance_along": {"[100]": {"in_quanta_of_2e2_over_h_per_nm_of_width": 22.4, "per_area_of_the_cross_section_per_fOhm_m2": 0.577, "the_bulk's_per_fOhm_m2": 0.647, "over_the_bulk's": 0.892, "quanta_with_the_chemical_potential_shifted_by_eV": {"-0.2": 21.0, "-0.1": 21.2, "+0.1": 24.0, "+0.2": 24.9}, "conductivity_over_the_bulk's_if_all_states_had_one_lifetime": 0.719}, "[001]": {"in_quanta_of_2e2_over_h_per_nm_of_width": 16.1, "per_area_of_the_cross_section_per_fOhm_m2": 0.416, "the_bulk's_per_fOhm_m2": 0.502, "over_the_bulk's": 0.829, "quanta_with_the_chemical_potential_shifted_by_eV": {"-0.2": 16.0, "-0.1": 15.5, "+0.1": 16.9, "+0.2": 17.2}, "conductivity_over_the_bulk's_if_all_states_had_one_lifetime": 0.593}}, "density_of_states_at_the_chemical_potential_per_eV_and_atom_of_the_conductor": 0.272, "the_bulk's_density_of_states": 0.248, "work_function_eV": 4.84, "excess_energy_eV_per_atom": 0.099, "excess_energy_per_nominal_surface_J_m2": 2.01}, "PBEsol": {"lengths_scaled_by": 0.9976, "ballistic_conductance_along": {"[100]": {"in_quanta_of_2e2_over_h_per_nm_of_width": 22.3, "per_area_of_the_cross_section_per_fOhm_m2": 0.578, "the_bulk's_per_fOhm_m2": 0.654, "over_the_bulk's": 0.883, "quanta_with_the_chemical_potential_shifted_by_eV": {"-0.2": 21.0, "-0.1": 21.3, "+0.1": 24.0, "+0.2": 25.0}, "conductivity_over_the_bulk's_if_all_states_had_one_lifetime": 0.711}, "[001]": {"in_quanta_of_2e2_over_h_per_nm_of_width": 16.4, "per_area_of_the_cross_section_per_fOhm_m2": 0.424, "the_bulk's_per_fOhm_m2": 0.511, "over_the_bulk's": 0.83, "quanta_with_the_chemical_potential_shifted_by_eV": {"-0.2": 16.1, "-0.1": 15.7, "+0.1": 16.9, "+0.2": 17.5}, "conductivity_over_the_bulk's_if_all_states_had_one_lifetime": 0.596}}, "density_of_states_at_the_chemical_potential_per_eV_and_atom_of_the_conductor": 0.284, "the_bulk's_density_of_states": 0.258, "work_function_eV": 4.85, "excess_energy_eV_per_atom": 0.105, "excess_energy_per_nominal_surface_J_m2": 2.14}, "RPBE": {"lengths_scaled_by": 1.0158, "ballistic_conductance_along": {"[100]": {"in_quanta_of_2e2_over_h_per_nm_of_width": 21.8, "per_area_of_the_cross_section_per_fOhm_m2": 0.553, "the_bulk's_per_fOhm_m2": 0.637, "over_the_bulk's": 0.868, "quanta_with_the_chemical_potential_shifted_by_eV": {"-0.2": 20.4, "-0.1": 21.0, "+0.1": 23.6, "+0.2": 24.3}, "conductivity_over_the_bulk's_if_all_states_had_one_lifetime": 0.69}, "[001]": {"in_quanta_of_2e2_over_h_per_nm_of_width": 15.5, "per_area_of_the_cross_section_per_fOhm_m2": 0.394, "the_bulk's_per_fOhm_m2": 0.49, "over_the_bulk's": 0.804, "quanta_with_the_chemical_potential_shifted_by_eV": {"-0.2": 15.1, "-0.1": 15.1, "+0.1": 16.0, "+0.2": 16.7}, "conductivity_over_the_bulk's_if_all_states_had_one_lifetime": 0.556}}, "density_of_states_at_the_chemical_potential_per_eV_and_atom_of_the_conductor": 0.305, "the_bulk's_density_of_states": 0.276, "work_function_eV": 4.65, "excess_energy_eV_per_atom": 0.083, "excess_energy_per_nominal_surface_J_m2": 1.64}}, "agreement_on_the_conductance_per_area": {"[100]": {"range_across_methods_as_percent_of_their_mean": 4, "it_is": "below the bulk's in every method"}, "[001]": {"range_across_methods_as_percent_of_their_mean": 7, "it_is": "below the bulk's in every method"}}, "inside_the_film": {"about": "In r²SCAN. The shares of the conductance along [100] weigh each state by its projections on the atoms' spheres, which favour d orbitals.", "layers": 18, "spacings_of_the_top_layers_in_the_bulk_and_here_A": [[1.669, 1.569], [1.669, 1.673], [1.669, 1.662]], "percent_of_the_conductance_by_layer_from_the_top": [["Ni2Si2", 7.7], ["Ni2Si2", 5.5], ["Ni2Si2", 5.1], ["Ni2Si2", 5.1], ["Ni2Si2", 5.2], ["Ni2Si2", 5.3], ["Ni2Si2", 5.4], ["Ni2Si2", 5.4], ["Ni2Si2", 5.2], ["Ni2Si2", 5.2], ["Ni2Si2", 5.4], ["Ni2Si2", 5.4], ["Ni2Si2", 5.3], ["Ni2Si2", 5.2], ["Ni2Si2", 5.1], ["Ni2Si2", 5.1], ["Ni2Si2", 5.5], ["Ni2Si2", 7.7]], "surface_states": {"about": "States with over three quarters of their weight within 5 Å of the outermost atoms. We haven't tested which of them are topological.", "percent_of_the_conductance": 1, "percent_of_the_atoms_that_lie_there": 44}}, "structure_in_r²SCAN": {"repeat_A": [[5.1166, 0.0, 0.0], [0.0, 5.5713, 0.0]], "currents'_directions": {"[100]": [1.0, 0.0, 0.0], "[001]": [0.0, -1.0, 0.0]}, "atoms_A": [["Si", 4.223, 0.38, 7.573], ["Si", 1.664, -3.166, 7.573], ["Ni", 5.052, -1.732, 7.651], ["Ni", 2.493, -1.053, 7.651], ["Si", 3.49, -2.325, 9.178], ["Si", 0.932, -0.461, 9.178], ["Ni", 2.596, 1.067, 9.184], ["Ni", 0.038, -3.853, 9.184], ["Si", 4.2, 0.458, 10.838], ["Si", 1.642, -3.244, 10.838], ["Ni", 5.076, -1.734, 10.87], ["Ni", 2.518, -1.052, 10.87], ["Si", 3.473, -2.332, 12.517], ["Si", 0.914, -0.453, 12.517], ["Ni", 2.603, 1.053, 12.516], ["Ni", 0.044, -3.839, 12.516], ["Si", 4.2, 0.462, 14.181], ["Si", 1.642, -3.247, 14.181], ["Ni", 5.076, -1.734, 14.177], ["Ni", 2.518, -1.052, 14.177], ["Si", 3.474, -2.321, 15.846], ["Si", 0.916, -0.464, 15.846], ["Ni", 2.596, 1.053, 15.851], ["Ni", 0.038, -3.838, 15.851], ["Si", 4.199, 0.463, 17.521], ["Si", 1.641, -3.249, 17.521], ["Ni", 5.076, -1.735, 17.519], ["Ni", 2.517, -1.051, 17.519], ["Si", 3.475, -2.32, 19.192], ["Si", 0.917, -0.466, 19.192], ["Ni", 2.597, 1.053, 19.193], ["Ni", 0.039, -3.839, 19.193], ["Si", 4.201, 0.462, 20.863], ["Si", 1.642, -3.248, 20.863], ["Ni", 5.076, -1.734, 20.866], ["Ni", 2.518, -1.052, 20.866], ["Si", 3.474, -2.324, 22.537], ["Si", 0.916, -0.462, 22.537], ["Ni", 2.598, 1.052, 22.534], ["Ni", 0.04, -3.838, 22.534], ["Si", 4.2, 0.466, 24.208], ["Si", 1.642, -3.251, 24.208], ["Ni", 5.078, -1.733, 24.207], ["Ni", 2.519, -1.053, 24.207], ["Si", 3.475, -2.322, 25.879], ["Si", 0.917, -0.463, 25.879], ["Ni", 2.599, 1.051, 25.881], ["Ni", 0.041, -3.836, 25.881], ["Si", 4.2, 0.464, 27.554], ["Si", 1.642, -3.25, 27.554], ["Ni", 5.079, -1.733, 27.549], ["Ni", 2.52, -1.053, 27.549], ["Si", 3.475, -2.324, 29.219], ["Si", 0.916, -0.462, 29.219], ["Ni", 2.599, 1.052, 29.223], ["Ni", 0.041, -3.838, 29.223], ["Si", 4.202, 0.453, 30.883], ["Si", 1.644, -3.239, 30.883], ["Ni", 5.072, -1.733, 30.884], ["Ni", 2.514, -1.053, 30.884], ["Si", 3.475, -2.328, 32.562], ["Si", 0.917, -0.458, 32.562], ["Ni", 2.599, 1.052, 32.53], ["Ni", 0.04, -3.837, 32.53], ["Si", 4.185, 0.461, 34.222], ["Si", 1.627, -3.246, 34.222], ["Ni", 5.078, -1.718, 34.216], ["Ni", 2.52, -1.067, 34.216], ["Si", 3.452, -2.406, 35.827], ["Si", 0.894, -0.38, 35.827], ["Ni", 2.623, 1.053, 35.749], ["Ni", 0.065, -3.839, 35.749]]}, "run_times": ["r²SCAN relaxation of a bulk crystal, in VASP, 2 runs (8 atoms): 88 to 351 s each on 16 vCPUs (AMD EPYC).", "r²SCAN bands of a bulk crystal, in VASP (8 atoms): 718 s on 32 vCPUs (AMD EPYC).", "PBEsol relaxation of a bulk crystal, in VASP, which ended unfinished (8 atoms): 273 s on 16 vCPUs (AMD EPYC).", "PBEsol relaxation of a bulk crystal, in VASP (8 atoms): 122 s on 16 vCPUs (AMD EPYC).", "PBEsol bands of a bulk crystal, in VASP (8 atoms): 364 s on 32 vCPUs (AMD EPYC).", "RPBE relaxation of a bulk crystal, in VASP, which ended unfinished (8 atoms): 314 s on 16 vCPUs (AMD EPYC).", "RPBE relaxation of a bulk crystal, in VASP (8 atoms): 87 s on 16 vCPUs (AMD EPYC).", "RPBE bands of a bulk crystal, in VASP (8 atoms): 421 s on 32 vCPUs (AMD EPYC).", "PBEsol relaxation of a film, in VASP, 2 runs (72 atoms): 2,318 to 6,143 s each on 32 vCPUs (AMD EPYC).", "r²SCAN relaxation of a film, in VASP (72 atoms): 3,991 s on 32 vCPUs (Intel Xeon).", "r²SCAN single point of a film, in VASP, 2 runs (72 atoms): 5,163 to 30,364 s each on 32 vCPUs (AMD EPYC, Intel Xeon).", "r²SCAN bands of a film, in VASP (72 atoms): 14,035 s on 32 vCPUs (AMD EPYC).", "r²SCAN single point of a bulk crystal, in VASP (8 atoms): 231 s on 16 vCPUs (AMD EPYC).", "PBEsol bands of a film, in VASP (72 atoms): 7,988 s on 32 vCPUs (AMD EPYC).", "PBEsol single point of a bulk crystal, in VASP (8 atoms): 307 s on 16 vCPUs (AMD EPYC).", "RPBE bands of a film, in VASP (72 atoms): 9,175 s on 32 vCPUs (AMD EPYC).", "RPBE single point of a bulk crystal, in VASP (8 atoms): 152 s on 16 vCPUs (AMD EPYC)."]}